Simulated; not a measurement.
{"formula": "Ca2SnO4", "space_group": "Pbam", "property": "electric field gradients and quadrupole couplings", "method": {"name": "r²SCAN", "program": "dft", "known_error": "In our tests on 74 crystals, 83 quadrupole couplings of various elements lay typically 10% from the measured ones, and within 25% four times in five, though small ones can be far off."}, "notes": ["The gradients are for atoms at rest. Vzz is the tensor's principal value of largest size. A coupling is the size of eQVzz/h, for the isotope's tabulated quadrupole moment Q (Stone, IAEA, INDC(NDS)-0833, 2021). A site's number counts its element's sites in the structure's order.", "Spin–orbit coupling is left out, which can move the gradients at and beside Sn. In our tests it moved some heavy elements' by next to nothing, and Bi's in Bi₂Se₃ by over half.", "The remaining notes are on the crystal's structure and ground state.", "The gap in r²SCAN is typically 20 to 30% too narrow, by our tests."], "caution": "Some of these results are doubtful; see the notes after them.", "values": {"sites": {"Ca": {"Vzz_1e21_V_per_m2": -3.12, "asymmetry": 0.58, "isotope": "43Ca", "quadrupole_coupling_size_MHz": 3.08, "highest_NQR_line_MHz": 0.636}, "Sn": {"Vzz_1e21_V_per_m2": -13.1, "asymmetry": 0.77}, "O1": {"Vzz_1e21_V_per_m2": 5.52, "asymmetry": 0.91, "Vzz_axis": "along c", "isotope": "17O", "quadrupole_coupling_size_MHz": 3.42, "highest_NQR_line_MHz": 0.917}, "O2": {"Vzz_1e21_V_per_m2": 6.07, "asymmetry": 0.15, "Vzz_axis": "towards a neighbouring Sn", "isotope": "17O", "quadrupole_coupling_size_MHz": 3.76, "highest_NQR_line_MHz": 1.12}}}, "structure": {"cell": {"a": 5.745, "b": 9.714, "c": 3.266}, "sites": [["Ca", "4g", 0.0703, 0.3183, 0], ["Sn", "2b", 0, 0, 0.5], ["O", "4g", 0.2274, 0.0484, 0], ["O", "4h", 0.1356, 0.8072, 0.5]], "relaxed_in": "r²SCAN", "starting_structure": "a measured one from the Crystallography Open Database"}, "ground_state": {"method": "r²SCAN", "program": "dft", "energy_above_hull_meV_per_atom": 0, "magnetic_order": "none"}, "notes_on_the_results": {"notes": ["By Löwdin's projections, O1's p orbital along the axis of Vzz holds 1.60 electrons, and the two across it 1.74 each on average; O2's p orbital along the axis of Vzz holds 1.59 electrons, and the two across it 1.74 each on average. These counts move charge from anions to cations, so they compare only between sites with like neighbours, and to about 0.03 electron. So small an imbalance says little about the gradient.", "Where the asymmetry is near 1, Vzz's sign and axis say little."]}, "run_times": {"this_property": ["r²SCAN single point with electric field gradients (14 atoms, 210 k-points): 5 s on 4 vCPUs (AMD EPYC).", "r²SCAN single point (14 atoms, 210 k-points): 9 s on 4 vCPUs (AMD EPYC).", "Together these used 56 vCPU-seconds."]}}